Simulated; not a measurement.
{"formula": "TlCr2PaO8", "space_group": "C2/m", "property": "refractive index and optical absorption", "method": {"name": "r²SCAN by independent particles, moved to HSE06's gap, without excitons, local fields, phonons or spin–orbit coupling", "program": "dft", "known_error": "We have no test on magnets, and in our tests on 54 other crystals with direct gaps over 1.2 eV, it missed the refractive index measured below the gap by 3% on average."}, "notes": ["HSE06 can hold up moments and open a false gap in a compound that is really a metal, as many with one d electron or a mixed valence are.", "The onsets share the error of HSE06's gap. In our tests on 44 magnetic insulators of 3d metals, HSE06 missed the measured gap, mostly an edge of absorption, by 0.7 eV on average, and was usually too wide.", "Coordinates of k are in the reciprocal axes of the conventional cell.", "The remaining notes are on the crystal's structure and ground state.", "Few compounds of Pa have been made, so a missing competing phase is likelier than usual.", "r²SCAN can choose the wrong magnetic order, or give one to a crystal that really has none."], "caution": "The crystal's structure or ground state is in some doubt; see the notes after the results.", "values": {"refractive_index_at_long_wavelengths": 2.03, "electronic_permittivity": 4.12, "refractive_index_at_589_nm": 2.2, "refractive_index_at_589_nm_by_polarisation": {"along b": 2.16, "at 46° from c": 2.17, "at 44° from a": 2.28}, "birefringence_at_long_wavelengths": 0.101, "birefringence_at_589_nm": 0.129, "abbe_number": null, "onset_of_direct_absorption_at_1_per_μm_eV": 2.35, "onset_above_band_gap_eV": 0.3, "onset_of_direct_absorption_at_10_per_μm_eV": 2.49, "direct_absorption_at_589_nm_per_μm": 0, "efficiency_of_an_ideal_solar_cell_0.5_μm_thick_by_direct_absorption_percent": 10.7}, "structure": {"cell": {"a": 10.07, "b": 5.703, "c": 7.647, "beta": 91.32}, "sites": [["Tl", "2a", 0, 0, 0], ["Cr", "4i", 0.3329, 0, 0.2459], ["Pa", "2c", 0, 0, 0.5], ["O", "4i", 0.1831, 0, 0.3428], ["O", "4i", 0.3328, 0, 0.0377], ["O", "8j", 0.0755, 0.2585, 0.6776]], "relaxed_in": "r²SCAN", "starting_structure": "a calculated one from the Alexandria database"}, "ground_state": {"method": "r²SCAN", "program": "dft", "energy_above_hull_meV_per_atom": 122, "magnetic_order": "ferromagnetic", "kind_of_order_is_decided_in_this_method": false}, "notes_on_the_results": {"notes": ["Every transition is moved up by 1.88 eV, which makes the least direct gap 2.35 eV, as in HSE06. The band gap in HSE06 is 2.05 eV, and without phonons nothing is absorbed between the two.", "The transition across r²SCAN's least direct gap, at the zone-boundary point k = (0.5, 0.5, 0), is weak: its Kane energy 2|p|²/m is 0.01 eV, as a mean over polarisations. No transition at that point up to 3.0 eV higher has a mean Kane energy of 1 eV.", "The polarisations' onsets lie close together: their spread, from where one reaches 1 per μm to where all do, is 0.07 eV.", "Up to 9 eV, the mean ε₂, smoothed by 0.1 eV, has peaks of 2.1 at 2.6 eV and 4.2 at 6.3 eV.", "The mean index rises by 0.1714 from 656 to 486 nm, for an Abbe number of 7.0, which doesn't count, since the crystal absorbs at or near those wavelengths.", "Sunlight (AM1.5G) offers 13.6 mA/cm² above the band gap of 2.05 eV, of which a film 500 nm thick on a mirror, with no reflection at its front, absorbs 6.7 by direct transitions. With only the radiative loss of a perfect absorber with that gap, a film's efficiency would be 10.7%. With so indirect a gap a real film also absorbs with a phonon's help, as silicon does, and could be far more efficient. That is as uncertain as the absorption near the edge.", "The shift exceeds the gap that it corrects, so the strength of the absorption near the edge is uncertain. Where that absorption is strong, the index is uncertain too, even at long wavelengths. In a magnet one shift for all transitions is crude, and those within an ion's own shell, which colour many such crystals, are missing. If p, d or f levels of Tl and Pa form a band edge, spin–orbit coupling mixes them, which can brighten a weak or forbidden transition, though not one that parity forbids. r²SCAN misplaces the f levels of Pa, so the transitions from or to them are unreliable.", "The remaining notes are on the crystal's structure and ground state.", "The crystal's relaxation began in space group P-3m1 with 12 atoms in the primitive cell, and didn't keep that symmetry.", "The magnetic order is undecided, since the lowest states are too close to rank with confidence.", "The gap depends on the order: in r²SCAN and on the same k-points, another state, with opposed spins and no net moment, has a gap that is 0.27 eV wider.", "Without a U, the gap in r²SCAN of a compound with moments on an open d shell can be several times too narrow."]}, "run_times": {"this_property": ["HSE06 single point with band energies (12 atoms, 36 k-points, bands at 4 k-points, spin-polarised): 2.3 min on 16 vCPUs (Intel Xeon).", "r²SCAN single point with independent-particle optics, 2 runs (12 atoms, 180 k-points, spin-polarised): 52 s (1 k-point for the optics, 37 empty bands) and 4.2 min (66 empty bands, k·p interpolation between the k-points) on 16 vCPUs (Intel Xeon).", "Together these used 2.0 vCPU-hours."]}}